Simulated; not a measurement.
{"material": "amorphous Hf₀.₉Ca₀.₁O₁.₁₆N₀.₅ on 4H-SiC", "family": "amorphous insulators on GaN and silicon carbide", "design": {"channel": "4H-SiC", "host": "Hf", "guest": "Ca", "share": 0.1, "nitrogen": 0.3}, "what": "one periodic stack of amorphous Hf₀.₉Ca₀.₁O₁.₁₆N₀.₅ and 4H-SiC(0001), with two interfaces", "formula": "Ca4Hf34C120H24N22O51Si120", "method": "Quenched from the melt with the learned potential PET-MAD, and partly relaxed in r²SCAN with the channel's inner planes held. The barriers use this stack's line-up, HSE06 edges for the channel, and dielectric-dependent PBE0 edges for the vibrating glass. The channel is two mirrored halves, whose backs are capped with hydrogen and face each other across a gap.", "check_against_measurements": {"summary": "Barriers for holes were compared with 18 photoemission values from three groups, mostly of simple oxides on GaN. A change of insulator within one group's values was 0.63 eV off, against 1.03 eV for predicting no change, but among the metal oxides alone it was hardly better than predicting no change. Barriers for electrons failed the same check (1.6 eV off, no better than no change), and oxynitrides, the interface's own dipole and the other properties are unchecked.", "properties": {"barrier for holes": {"bar": "missed, with an error in a change of 0.63 eV, where 0.5 was allowed and predicting no change gives 1.03", "least_change_taken_as_resolved": "0.65 eV"}}, "failed": {"barrier for electrons": "an error in a change of 1.63 eV, against a bar of 0.50 and 1.60 for predicting no change"}}, "known_limit": "Against 12 measured cases on GaN and SiC, ten of this method's conduction edges were within about 0.8 eV, as often high as low. MgO's was about 3 eV too low, and that of an oxide of Al and Ti 1.5 eV too high. So a change in the barrier for electrons between insulators was no better than predicting none.", "caveats": ["By our own rule, a cell is partly crystallised if its cations' strongest Bragg peak is over half a perfect crystal's. Glassy ones have 0.15 to 0.4 of it, and some lie between.", "The hybrid's gaps of these glasses can miss those of real films by about 2 eV either way. Silica's is 9.9 eV against a measured 8.9 (Afanas'ev and Stesmans, 2000), and MgO's barriers on GaN are 2.3 eV for holes and 0.1 for electrons, against a measured 1.2 and 2.8 (Supardan and colleagues, 2019)."], "against_photoemission": "This very pair wasn't compared. In the check's HfO₂ on 4H-SiC, the insulator's conduction edge over the channel's valence edge is 0.23 eV above one group's measured value, and the barrier for holes is 0.57 eV above one group's measured value. Nitrogen moves the valence edge, and this design may miss by another amount.", "quench_ps": 13.8, "partly_crystallised": false, "strongest_bragg_peak_of_the_cations": 0.339, "barriers_ev": {"electrons": 0.191, "holes": 0.909}, "r2scan_gap_at_one_k_point_ev": 2.423, "largest_force_left_ev_angstrom": 0.066, "structure_from_learned_potential": {"lattice_angstrom": [[9.228, 5.328, 0.0], [-9.228, 5.328, 0.0], [0.0, 0.0, 44.483]], "sites_fractional": [["Si", 0.994, 0.4954, 0.6166], ["Si", 0.1678, 0.8321, 0.6156], ["Si", 0.0013, 0.0006, 0.6155], ["Si", 0.1628, 0.3337, 0.6146], ["Si", 0.3356, 0.6689, 0.6154], ["Si", 0.3331, 0.1684, 0.6177], ["Si", 0.4992, 0.5035, 0.6187], ["Si", 0.6663, 0.8343, 0.6145], ["Si", 0.4978, 0.9982, 0.6162], ["Si", 0.6623, 0.3368, 0.6163], ["Si", 0.8329, 0.6667, 0.6161], ["Si", 0.8341, 0.1653, 0.6148], ["C", 0.1649, 0.6642, 0.6028], ["C", 0.3322, 0.001, 0.6024], ["C", 0.1663, 0.1674, 0.6025], ["C", 0.3327, 0.5004, 0.6026], ["C", 0.4997, 0.8342, 0.601], ["C", 0.4961, 0.3355, 0.6027], ["C", 0.6654, 0.666, 0.6022], ["C", 0.8353, 0.0001, 0.6015], ["C", 0.6658, 0.1674, 0.603], ["C", 0.8316, 0.5004, 0.6016], ["C", 0.0014, 0.8342, 0.6023], ["C", 0.9978, 0.3325, 0.6009], ["Si", 0.1661, 0.6661, 0.5597], ["Si", 0.3332, 0.0005, 0.5597], ["Si", 0.1668, 0.1667, 0.5596], ["Si", 0.3338, 0.5001, 0.5597], ["Si", 0.4997, 0.8334, 0.559], ["Si", 0.4992, 0.3341, 0.5601], ["Si", 0.6658, 0.6655, 0.5597], ["Si", 0.834, 0.0001, 0.5591], ["Si", 0.6664, 0.1669, 0.5599], ["Si", 0.8329, 0.5, 0.5595], ["Si", 0.0003, 0.8335, 0.5595], ["Si", 0.9994, 0.3334, 0.559], ["C", 0.1667, 0.5, 0.5454], ["C", 0.3333, 0.8333, 0.5454], ["C", 0.1667, 1.0, 0.5454], ["C", 0.3333, 0.3333, 0.5454], ["C", 0.5, 0.6667, 0.5454], ["C", 0.5, 0.1667, 0.5454], ["C", 0.6667, 0.5, 0.5454], ["C", 0.8333, 0.8333, 0.5454], ["C", 0.6667, 1.0, 0.5454], ["C", 0.8333, 0.3333, 0.5454], ["C", 0.0, 0.6667, 0.5454], ["C", 0.0, 0.1667, 0.5454], ["Si", 0.1667, 0.5, 0.5029], ["Si", 0.3333, 0.8333, 0.5029], ["Si", 0.1667, 1.0, 0.5029], ["Si", 0.3333, 0.3333, 0.5029], ["Si", 0.5, 0.6667, 0.5029], ["Si", 0.5, 0.1667, 0.5029], ["Si", 0.6667, 0.5, 0.5029], ["Si", 0.8333, 0.8333, 0.5029], ["Si", 0.6667, 1.0, 0.5029], ["Si", 0.8333, 0.3333, 0.5029], ["Si", 0.0, 0.6667, 0.5029], ["Si", 0.0, 0.1667, 0.5029], ["C", 0.1667, 0.6667, 0.4887], ["C", 0.3333, 0.0, 0.4887], ["C", 0.1667, 0.1667, 0.4887], ["C", 0.3333, 0.5, 0.4887], ["C", 0.5, 0.8333, 0.4887], ["C", 0.5, 0.3333, 0.4887], ["C", 0.6667, 0.6667, 0.4887], ["C", 0.8333, 0.0, 0.4887], ["C", 0.6667, 0.1667, 0.4887], ["C", 0.8333, 0.5, 0.4887], ["C", 0.0, 0.8333, 0.4887], ["C", 0.0, 0.3333, 0.4887], ["Si", 0.1667, 0.6667, 0.4462], ["Si", 0.3333, 0.0, 0.4462], ["Si", 0.1667, 0.1667, 0.4462], ["Si", 0.3333, 0.5, 0.4462], ["Si", 0.5, 0.8333, 0.4462], ["Si", 0.5, 0.3333, 0.4462], ["Si", 0.6667, 0.6667, 0.4462], ["Si", 0.8333, 0.0, 0.4462], ["Si", 0.6667, 0.1667, 0.4462], ["Si", 0.8333, 0.5, 0.4462], ["Si", 0.0, 0.8333, 0.4462], ["Si", 0.0, 0.3333, 0.4462], ["C", 1.0, 0.5, 0.4322], ["C", 0.1667, 0.8333, 0.4322], ["C", 0.0, 0.0, 0.4322], ["C", 0.1667, 0.3333, 0.4322], ["C", 0.3333, 0.6667, 0.4322], ["C", 0.3333, 0.1667, 0.4322], ["C", 0.5, 0.5, 0.4322], ["C", 0.6667, 0.8333, 0.4322], ["C", 0.5, 1.0, 0.4322], ["C", 0.6667, 0.3333, 0.4322], ["C", 0.8333, 0.6667, 0.4322], ["C", 0.8333, 0.1667, 0.4322], ["Si", 1.0, 0.5, 0.3896], ["Si", 0.1667, 0.8333, 0.3896], ["Si", 0.0, 0.0, 0.3896], ["Si", 0.1667, 0.3333, 0.3896], ["Si", 0.3333, 0.6667, 0.3896], ["Si", 0.3333, 0.1667, 0.3896], ["Si", 0.5, 0.5, 0.3896], ["Si", 0.6667, 0.8333, 0.3896], ["Si", 0.5, 1.0, 0.3896], ["Si", 0.6667, 0.3333, 0.3896], ["Si", 0.8333, 0.6667, 0.3896], ["Si", 0.8333, 0.1667, 0.3896], ["C", 0.1667, 0.6667, 0.3755], ["C", 0.3333, 0.0, 0.3755], ["C", 0.1667, 0.1667, 0.3755], ["C", 0.3333, 0.5, 0.3755], ["C", 0.5, 0.8333, 0.3755], ["C", 0.5, 0.3333, 0.3755], ["C", 0.6667, 0.6667, 0.3755], ["C", 0.8333, 0.0, 0.3755], ["C", 0.6667, 0.1667, 0.3755], ["C", 0.8333, 0.5, 0.3755], ["C", 0.0, 0.8333, 0.3755], ["C", 0.0, 0.3333, 0.3755], ["H", 0.1667, 0.6667, 0.3514], ["H", 0.3333, 0.0, 0.3514], ["H", 0.1667, 0.1667, 0.3514], ["H", 0.3333, 0.5, 0.3514], ["H", 0.5, 0.8333, 0.3514], ["H", 0.5, 0.3333, 0.3514], ["H", 0.6667, 0.6667, 0.3514], ["H", 0.8333, 0.0, 0.3514], ["H", 0.6667, 0.1667, 0.3514], ["H", 0.8333, 0.5, 0.3514], ["H", 0.0, 0.8333, 0.3514], ["H", 0.0, 0.3333, 0.3514], ["Si", 0.9978, 0.5006, 0.9966], ["Si", 0.1651, 0.8302, 0.0008], ["Si", 0.9985, 0.9969, 0.0018], ["Si", 0.1623, 0.334, 0.9998], ["Si", 0.3345, 0.6678, 0.9995], ["Si", 0.3284, 0.1646, 0.9992], ["Si", 0.4991, 0.5019, 0.9987], ["Si", 0.6717, 0.8375, 0.9997], ["Si", 0.4986, 0.0012, 0.0001], ["Si", 0.6637, 0.3334, 0.9993], ["Si", 0.8324, 0.6678, 0.9994], ["Si", 0.8324, 0.168, 0.9994], ["C", 0.1662, 0.6639, 0.0133], ["C", 0.3321, 0.0, 0.0142], ["C", 0.1645, 0.1671, 0.0141], ["C", 0.3321, 0.5, 0.0134], ["C", 0.5017, 0.8351, 0.0132], ["C", 0.4973, 0.3331, 0.0129], ["C", 0.6665, 0.6679, 0.0135], ["C", 0.834, 0.0023, 0.0143], ["C", 0.6652, 0.1679, 0.0136], ["C", 0.8311, 0.5001, 0.0128], ["C", 0.9982, 0.8304, 0.0147], ["C", 0.9974, 0.335, 0.0133], ["Si", 0.1664, 0.6655, 0.0561], ["Si", 0.3334, 0.0003, 0.0566], ["Si", 0.1665, 0.1671, 0.0566], ["Si", 0.333, 0.5, 0.0563], ["Si", 0.5002, 0.8336, 0.0563], ["Si", 0.4997, 0.3334, 0.0561], ["Si", 0.6667, 0.6667, 0.0563], ["Si", 0.8333, 0.0005, 0.0567], ["Si", 0.6664, 0.1673, 0.0564], ["Si", 0.833, 0.5, 0.0559], ["Si", 0.9994, 0.8323, 0.0569], ["Si", 0.9995, 0.334, 0.0561], ["C", 0.1667, 0.5, 0.0706], ["C", 0.3333, 0.8333, 0.0706], ["C", 0.1667, 1.0, 0.0706], ["C", 0.3333, 0.3333, 0.0706], ["C", 0.5, 0.6667, 0.0706], ["C", 0.5, 0.1667, 0.0706], ["C", 0.6667, 0.5, 0.0706], ["C", 0.8333, 0.8333, 0.0706], ["C", 0.6667, 1.0, 0.0706], ["C", 0.8333, 0.3333, 0.0706], ["C", 0.0, 0.6667, 0.0706], ["C", 0.0, 0.1667, 0.0706], ["Si", 0.1667, 0.5, 0.1132], ["Si", 0.3333, 0.8333, 0.1132], ["Si", 0.1667, 1.0, 0.1132], ["Si", 0.3333, 0.3333, 0.1132], ["Si", 0.5, 0.6667, 0.1132], ["Si", 0.5, 0.1667, 0.1132], ["Si", 0.6667, 0.5, 0.1132], ["Si", 0.8333, 0.8333, 0.1132], ["Si", 0.6667, 1.0, 0.1132], ["Si", 0.8333, 0.3333, 0.1132], ["Si", 0.0, 0.6667, 0.1132], ["Si", 0.0, 0.1667, 0.1132], ["C", 0.1667, 0.6667, 0.1274], ["C", 0.3333, 0.0, 0.1274], ["C", 0.1667, 0.1667, 0.1274], ["C", 0.3333, 0.5, 0.1274], ["C", 0.5, 0.8333, 0.1274], ["C", 0.5, 0.3333, 0.1274], ["C", 0.6667, 0.6667, 0.1274], ["C", 0.8333, 0.0, 0.1274], ["C", 0.6667, 0.1667, 0.1274], ["C", 0.8333, 0.5, 0.1274], ["C", 0.0, 0.8333, 0.1274], ["C", 0.0, 0.3333, 0.1274], ["Si", 0.1667, 0.6667, 0.1698], ["Si", 0.3333, 0.0, 0.1698], ["Si", 0.1667, 0.1667, 0.1698], ["Si", 0.3333, 0.5, 0.1698], ["Si", 0.5, 0.8333, 0.1698], ["Si", 0.5, 0.3333, 0.1698], ["Si", 0.6667, 0.6667, 0.1698], ["Si", 0.8333, 0.0, 0.1698], ["Si", 0.6667, 0.1667, 0.1698], ["Si", 0.8333, 0.5, 0.1698], ["Si", 0.0, 0.8333, 0.1698], ["Si", 0.0, 0.3333, 0.1698], ["C", 1.0, 0.5, 0.1838], ["C", 0.1667, 0.8333, 0.1838], ["C", 0.0, 0.0, 0.1838], ["C", 0.1667, 0.3333, 0.1838], ["C", 0.3333, 0.6667, 0.1838], ["C", 0.3333, 0.1667, 0.1838], ["C", 0.5, 0.5, 0.1838], ["C", 0.6667, 0.8333, 0.1838], ["C", 0.5, 1.0, 0.1838], ["C", 0.6667, 0.3333, 0.1838], ["C", 0.8333, 0.6667, 0.1838], ["C", 0.8333, 0.1667, 0.1838], ["Si", 1.0, 0.5, 0.2264], ["Si", 0.1667, 0.8333, 0.2264], ["Si", 0.0, 0.0, 0.2264], ["Si", 0.1667, 0.3333, 0.2264], ["Si", 0.3333, 0.6667, 0.2264], ["Si", 0.3333, 0.1667, 0.2264], ["Si", 0.5, 0.5, 0.2264], ["Si", 0.6667, 0.8333, 0.2264], ["Si", 0.5, 1.0, 0.2264], ["Si", 0.6667, 0.3333, 0.2264], ["Si", 0.8333, 0.6667, 0.2264], ["Si", 0.8333, 0.1667, 0.2264], ["C", 0.1667, 0.6667, 0.2406], ["C", 0.3333, 0.0, 0.2406], ["C", 0.1667, 0.1667, 0.2406], ["C", 0.3333, 0.5, 0.2406], ["C", 0.5, 0.8333, 0.2406], ["C", 0.5, 0.3333, 0.2406], ["C", 0.6667, 0.6667, 0.2406], ["C", 0.8333, 0.0, 0.2406], ["C", 0.6667, 0.1667, 0.2406], ["C", 0.8333, 0.5, 0.2406], ["C", 0.0, 0.8333, 0.2406], ["C", 0.0, 0.3333, 0.2406], ["H", 0.1667, 0.6667, 0.2646], ["H", 0.3333, 0.0, 0.2646], ["H", 0.1667, 0.1667, 0.2646], ["H", 0.3333, 0.5, 0.2646], ["H", 0.5, 0.8333, 0.2646], ["H", 0.5, 0.3333, 0.2646], ["H", 0.6667, 0.6667, 0.2646], ["H", 0.8333, 0.0, 0.2646], ["H", 0.6667, 0.1667, 0.2646], ["H", 0.8333, 0.5, 0.2646], ["H", 0.0, 0.8333, 0.2646], ["H", 0.0, 0.3333, 0.2646], ["O", 0.1675, 0.8294, 0.9645], ["N", 0.6575, 0.9904, 0.9011], ["N", 0.4829, 0.135, 0.9078], ["Ca", 0.6471, 0.7908, 0.8032], ["Hf", 0.6315, 0.7789, 0.6915], ["Hf", 0.0352, 0.4819, 0.7277], ["O", 0.4578, 0.5954, 0.7139], ["N", 0.2181, 0.6269, 0.7041], ["Hf", 0.3074, 0.9741, 0.9356], ["Hf", 0.8648, 0.5377, 0.8056], ["Hf", 0.374, 0.2072, 0.6986], ["O", 0.0661, 0.032, 0.7611], ["N", 0.989, 0.504, 0.9584], ["O", 0.7596, 0.794, 0.8956], ["O", 0.8355, 0.4752, 0.7061], ["N", 0.2918, 0.2959, 0.9074], ["O", 0.9595, 0.0521, 0.9113], ["O", 0.0341, 0.8424, 0.7216], ["O", 0.4006, 0.6205, 0.9011], ["Hf", 0.299, 0.8037, 0.8031], ["Hf", 0.8895, 0.3587, 0.864], ["O", 0.6545, 0.4259, 0.7834], ["N", 0.6576, 0.3492, 0.6545], ["Ca", 0.1195, 0.75, 0.8767], ["Hf", 0.4883, 0.9661, 0.8776], ["Hf", 0.8019, 0.3095, 0.6764], ["O", 0.3359, 0.1706, 0.7456], ["O", 0.6817, 0.8398, 0.9623], ["O", 0.3549, 0.3769, 0.7852], ["O", 0.8184, 0.161, 0.9628], ["N", 0.2178, 0.9412, 0.7988], ["Hf", 0.1422, 0.1688, 0.937], ["Hf", 0.827, 0.0015, 0.8747], ["Hf", 0.6711, 0.1365, 0.9325], ["Hf", 0.6974, 0.3532, 0.7439], ["O", 0.1516, 0.3328, 0.6521], ["N", 0.7668, 0.9679, 0.7653], ["O", 0.7517, 0.7061, 0.712], ["Hf", 0.3081, 0.4946, 0.6812], ["O", 0.1521, 0.3298, 0.9625], ["Ca", 0.1767, 0.221, 0.8614], ["O", 0.6065, 0.1445, 0.8517], ["O", 0.742, 0.992, 0.8309], ["O", 0.1663, 0.8262, 0.6538], ["O", 0.0354, 0.2247, 0.7894], ["O", 0.1283, 0.9514, 0.9137], ["N", 0.385, 0.7995, 0.8449], ["Hf", 0.6757, 0.5148, 0.6811], ["O", 0.6436, 0.1911, 0.71], ["N", 0.2143, 0.2695, 0.7057], ["O", 0.4024, 0.2627, 0.843], ["Hf", 0.119, 0.4398, 0.8019], ["N", 0.8562, 0.7444, 0.7845], ["N", 0.6277, 0.4623, 0.9014], ["N", 0.8405, 0.6764, 0.6546], ["O", 0.3152, 0.839, 0.9052], ["Hf", 0.8206, 0.1404, 0.7984], ["Hf", 0.1993, 0.2615, 0.7563], ["O", 0.289, 0.8157, 0.7546], ["Hf", 0.4664, 0.3385, 0.9328], ["N", 0.9318, 0.2715, 0.7111], ["O", 0.9482, 0.7095, 0.8398], ["N", 0.1806, 0.4655, 0.7558], ["Hf", 0.8315, 0.5006, 0.9347], ["Hf", 0.0172, 0.8872, 0.8136], ["Hf", 0.5185, 0.6854, 0.9388], ["O", 0.6691, 0.8448, 0.6506], ["N", 0.5689, 0.6079, 0.8406], ["O", 0.1084, 0.6281, 0.8048], ["Hf", 0.5565, 0.281, 0.8715], ["Hf", 0.9208, 0.8475, 0.9282], ["O", 0.4225, 0.7139, 0.7862], ["O", 0.33, 0.1692, 0.6543], ["O", 0.6591, 0.3328, 0.9606], ["O", 0.2365, 0.4441, 0.8373], ["Hf", 0.7176, 0.0615, 0.7296], ["N", 0.5003, 0.5111, 0.9598], ["N", 0.3163, 0.1592, 0.9603], ["O", 0.3431, 0.6732, 0.6527], ["O", 0.7881, 0.3217, 0.906], ["O", 0.0096, 0.0021, 0.6543], ["O", 0.3512, 0.6719, 0.9618], ["O", 0.9152, 0.6709, 0.9043], ["O", 0.4975, 0.0077, 0.9624], ["Hf", 0.7403, 0.6153, 0.8707], ["O", 0.8361, 0.9803, 0.7039], ["O", 0.974, 0.469, 0.6526], ["N", 0.9062, 0.3587, 0.8161], ["O", 0.5537, 0.3806, 0.716], ["Hf", 0.8707, 0.86, 0.7476], ["O", 0.3072, 0.9897, 0.7044], ["Hf", 0.2138, 0.9573, 0.7507], ["Hf", 0.5108, 0.4217, 0.8144], ["Hf", 0.3929, 0.6181, 0.8573], ["O", 0.9042, 0.4889, 0.7605], ["O", 0.835, 0.6733, 0.9611], ["Hf", 0.0094, 0.1711, 0.6842], ["O", 0.8472, 0.1663, 0.6524], ["O", 0.9954, 0.9848, 0.965], ["O", 0.9933, 0.9944, 0.847], ["O", 0.0638, 0.5208, 0.8797], ["O", 0.951, 0.216, 0.8673], ["O", 0.7063, 0.1849, 0.7659], ["N", 0.5273, 0.8749, 0.7125], ["Ca", 0.1678, 0.5108, 0.9278], ["Hf", 0.3632, 0.6753, 0.7427], ["N", 0.4976, 0.5175, 0.6588], ["Hf", 0.0056, 0.8313, 0.6768], ["Hf", 0.3522, 0.8458, 0.6843], ["N", 0.7235, 0.4451, 0.8435], ["O", 0.4818, 0.9793, 0.6524]]}, "structure_after_r2scan": {"lattice_angstrom": [[9.228, 5.328, 0.0], [-9.228, 5.328, 0.0], [0.0, 0.0, 44.483]], "sites_fractional": [["Si", 0.9949, 0.4944, 0.6168], ["Si", 0.1682, 0.8316, 0.6161], ["Si", 0.0018, 0.9996, 0.6156], ["Si", 0.164, 0.3332, 0.6149], ["Si", 0.3361, 0.668, 0.6157], ["Si", 0.3337, 0.1675, 0.6179], ["Si", 0.5009, 0.5031, 0.6187], ["Si", 0.6668, 0.834, 0.6146], ["Si", 0.4986, 0.9974, 0.6163], ["Si", 0.6632, 0.3356, 0.6166], ["Si", 0.8339, 0.6662, 0.6161], ["Si", 0.8358, 0.1646, 0.615], ["C", 0.1656, 0.664, 0.6031], ["C", 0.3329, 0.0003, 0.6027], ["C", 0.167, 0.1668, 0.6026], ["C", 0.3335, 0.4999, 0.6027], ["C", 0.5001, 0.8334, 0.6011], ["C", 0.4971, 0.3345, 0.6028], ["C", 0.6666, 0.6663, 0.6022], ["C", 0.8357, 0.9993, 0.6015], ["C", 0.6669, 0.1666, 0.6033], ["C", 0.8324, 0.4997, 0.6017], ["C", 0.0023, 0.8337, 0.6023], ["C", 0.9992, 0.3321, 0.601], ["Si", 0.1662, 0.6659, 0.5599], ["Si", 0.3332, 0.0002, 0.5599], ["Si", 0.1669, 0.1665, 0.5597], ["Si", 0.3339, 0.5, 0.5598], ["Si", 0.4997, 0.8332, 0.5592], ["Si", 0.4993, 0.3339, 0.5601], ["Si", 0.6661, 0.6656, 0.5598], ["Si", 0.8341, 1.0, 0.5591], ["Si", 0.6666, 0.1668, 0.56], ["Si", 0.8329, 0.4998, 0.5597], ["Si", 0.0005, 0.8334, 0.5595], ["Si", 0.9997, 0.3333, 0.5591], ["C", 0.1667, 0.5, 0.5454], ["C", 0.3333, 0.8333, 0.5454], ["C", 0.1667, 1.0, 0.5454], ["C", 0.3333, 0.3333, 0.5454], ["C", 0.5, 0.6667, 0.5454], ["C", 0.5, 0.1667, 0.5454], ["C", 0.6667, 0.5, 0.5454], ["C", 0.8333, 0.8333, 0.5454], ["C", 0.6667, 1.0, 0.5454], ["C", 0.8333, 0.3333, 0.5454], ["C", 0.0, 0.6667, 0.5454], ["C", 0.0, 0.1667, 0.5454], ["Si", 0.1667, 0.5, 0.5029], ["Si", 0.3333, 0.8333, 0.5029], ["Si", 0.1667, 1.0, 0.5029], ["Si", 0.3333, 0.3333, 0.5029], ["Si", 0.5, 0.6667, 0.5029], ["Si", 0.5, 0.1667, 0.5029], ["Si", 0.6667, 0.5, 0.5029], ["Si", 0.8333, 0.8333, 0.5029], ["Si", 0.6667, 1.0, 0.5029], ["Si", 0.8333, 0.3333, 0.5029], ["Si", 0.0, 0.6667, 0.5029], ["Si", 0.0, 0.1667, 0.5029], ["C", 0.1667, 0.6667, 0.4887], ["C", 0.3333, 0.0, 0.4887], ["C", 0.1667, 0.1667, 0.4887], ["C", 0.3333, 0.5, 0.4887], ["C", 0.5, 0.8333, 0.4887], ["C", 0.5, 0.3333, 0.4887], ["C", 0.6667, 0.6667, 0.4887], ["C", 0.8333, 0.0, 0.4887], ["C", 0.6667, 0.1667, 0.4887], ["C", 0.8333, 0.5, 0.4887], ["C", 0.0, 0.8333, 0.4887], ["C", 0.0, 0.3333, 0.4887], ["Si", 0.1667, 0.6667, 0.4462], ["Si", 0.3333, 0.0, 0.4462], ["Si", 0.1667, 0.1667, 0.4462], ["Si", 0.3333, 0.5, 0.4462], ["Si", 0.5, 0.8333, 0.4462], ["Si", 0.5, 0.3333, 0.4462], ["Si", 0.6667, 0.6667, 0.4462], ["Si", 0.8333, 0.0, 0.4462], ["Si", 0.6667, 0.1667, 0.4462], ["Si", 0.8333, 0.5, 0.4462], ["Si", 0.0, 0.8333, 0.4462], ["Si", 0.0, 0.3333, 0.4462], ["C", 1.0, 0.5, 0.4322], ["C", 0.1667, 0.8333, 0.4322], ["C", 0.0, 0.0, 0.4322], ["C", 0.1667, 0.3333, 0.4322], ["C", 0.3333, 0.6667, 0.4322], ["C", 0.3333, 0.1667, 0.4322], ["C", 0.5, 0.5, 0.4322], ["C", 0.6667, 0.8333, 0.4322], ["C", 0.5, 1.0, 0.4322], ["C", 0.6667, 0.3333, 0.4322], ["C", 0.8333, 0.6667, 0.4322], ["C", 0.8333, 0.1667, 0.4322], ["Si", 1.0, 0.5, 0.3896], ["Si", 0.1667, 0.8333, 0.3896], ["Si", 0.0, 0.0, 0.3896], ["Si", 0.1667, 0.3333, 0.3896], ["Si", 0.3333, 0.6667, 0.3896], ["Si", 0.3333, 0.1667, 0.3896], ["Si", 0.5, 0.5, 0.3896], ["Si", 0.6667, 0.8333, 0.3896], ["Si", 0.5, 1.0, 0.3896], ["Si", 0.6667, 0.3333, 0.3896], ["Si", 0.8333, 0.6667, 0.3896], ["Si", 0.8333, 0.1667, 0.3896], ["C", 0.1667, 0.6667, 0.3755], ["C", 0.3333, 0.0, 0.3755], ["C", 0.1667, 0.1667, 0.3755], ["C", 0.3333, 0.5, 0.3755], ["C", 0.5, 0.8333, 0.3755], ["C", 0.5, 0.3333, 0.3755], ["C", 0.6667, 0.6667, 0.3755], ["C", 0.8333, 0.0, 0.3755], ["C", 0.6667, 0.1667, 0.3755], ["C", 0.8333, 0.5, 0.3755], ["C", 0.0, 0.8333, 0.3755], ["C", 0.0, 0.3333, 0.3755], ["H", 0.1667, 0.6667, 0.3514], ["H", 0.3333, 0.0, 0.3514], ["H", 0.1667, 0.1667, 0.3514], ["H", 0.3333, 0.5, 0.3514], ["H", 0.5, 0.8333, 0.3514], ["H", 0.5, 0.3333, 0.3514], ["H", 0.6667, 0.6667, 0.3514], ["H", 0.8333, 0.0, 0.3514], ["H", 0.6667, 0.1667, 0.3514], ["H", 0.8333, 0.5, 0.3514], ["H", 0.0, 0.8333, 0.3514], ["H", 0.0, 0.3333, 0.3514], ["Si", 0.9999, 0.5002, 0.9971], ["Si", 0.1665, 0.8307, 0.001], ["Si", 0.999, 0.9962, 0.0021], ["Si", 0.1626, 0.3325, 0.0001], ["Si", 0.3355, 0.6677, 0.9996], ["Si", 0.3301, 0.1647, 0.9991], ["Si", 0.5003, 0.5028, 0.9987], ["Si", 0.6716, 0.8368, 0.0004], ["Si", 0.4996, 0.0009, 0.0006], ["Si", 0.6654, 0.3334, 0.9994], ["Si", 0.8337, 0.6676, 0.9996], ["Si", 0.8335, 0.167, 0.0001], ["C", 0.1676, 0.6645, 0.0135], ["C", 0.3331, 0.0002, 0.0143], ["C", 0.1654, 0.1664, 0.0142], ["C", 0.3324, 0.4996, 0.0134], ["C", 0.502, 0.8347, 0.0136], ["C", 0.4989, 0.3337, 0.0128], ["C", 0.6676, 0.6677, 0.0138], ["C", 0.8348, 0.0016, 0.0147], ["C", 0.6662, 0.1678, 0.0138], ["C", 0.8325, 0.5, 0.0129], ["C", 0.9995, 0.8303, 0.0149], ["C", 0.9984, 0.3342, 0.0138], ["Si", 0.1667, 0.6655, 0.0561], ["Si", 0.3334, 0.0003, 0.0566], ["Si", 0.1666, 0.1668, 0.0566], ["Si", 0.333, 0.4998, 0.0561], ["Si", 0.5001, 0.8334, 0.0564], ["Si", 0.4998, 0.3335, 0.056], ["Si", 0.6668, 0.6665, 0.0563], ["Si", 0.8335, 0.0004, 0.0568], ["Si", 0.6665, 0.1672, 0.0565], ["Si", 0.8332, 0.4999, 0.0559], ["Si", 0.9995, 0.8321, 0.0569], ["Si", 0.9996, 0.3338, 0.0562], ["C", 0.1667, 0.5, 0.0706], ["C", 0.3333, 0.8333, 0.0706], ["C", 0.1667, 1.0, 0.0706], ["C", 0.3333, 0.3333, 0.0706], ["C", 0.5, 0.6667, 0.0706], ["C", 0.5, 0.1667, 0.0706], ["C", 0.6667, 0.5, 0.0706], ["C", 0.8333, 0.8333, 0.0706], ["C", 0.6667, 1.0, 0.0706], ["C", 0.8333, 0.3333, 0.0706], ["C", 0.0, 0.6667, 0.0706], ["C", 0.0, 0.1667, 0.0706], ["Si", 0.1667, 0.5, 0.1132], ["Si", 0.3333, 0.8333, 0.1132], ["Si", 0.1667, 1.0, 0.1132], ["Si", 0.3333, 0.3333, 0.1132], ["Si", 0.5, 0.6667, 0.1132], ["Si", 0.5, 0.1667, 0.1132], ["Si", 0.6667, 0.5, 0.1132], ["Si", 0.8333, 0.8333, 0.1132], ["Si", 0.6667, 1.0, 0.1132], ["Si", 0.8333, 0.3333, 0.1132], ["Si", 0.0, 0.6667, 0.1132], ["Si", 0.0, 0.1667, 0.1132], ["C", 0.1667, 0.6667, 0.1274], ["C", 0.3333, 0.0, 0.1274], ["C", 0.1667, 0.1667, 0.1274], ["C", 0.3333, 0.5, 0.1274], ["C", 0.5, 0.8333, 0.1274], ["C", 0.5, 0.3333, 0.1274], ["C", 0.6667, 0.6667, 0.1274], ["C", 0.8333, 0.0, 0.1274], ["C", 0.6667, 0.1667, 0.1274], ["C", 0.8333, 0.5, 0.1274], ["C", 0.0, 0.8333, 0.1274], ["C", 0.0, 0.3333, 0.1274], ["Si", 0.1667, 0.6667, 0.1698], ["Si", 0.3333, 0.0, 0.1698], ["Si", 0.1667, 0.1667, 0.1698], ["Si", 0.3333, 0.5, 0.1698], ["Si", 0.5, 0.8333, 0.1698], ["Si", 0.5, 0.3333, 0.1698], ["Si", 0.6667, 0.6667, 0.1698], ["Si", 0.8333, 0.0, 0.1698], ["Si", 0.6667, 0.1667, 0.1698], ["Si", 0.8333, 0.5, 0.1698], ["Si", 0.0, 0.8333, 0.1698], ["Si", 0.0, 0.3333, 0.1698], ["C", 1.0, 0.5, 0.1838], ["C", 0.1667, 0.8333, 0.1838], ["C", 0.0, 0.0, 0.1838], ["C", 0.1667, 0.3333, 0.1838], ["C", 0.3333, 0.6667, 0.1838], ["C", 0.3333, 0.1667, 0.1838], ["C", 0.5, 0.5, 0.1838], ["C", 0.6667, 0.8333, 0.1838], ["C", 0.5, 1.0, 0.1838], ["C", 0.6667, 0.3333, 0.1838], ["C", 0.8333, 0.6667, 0.1838], ["C", 0.8333, 0.1667, 0.1838], ["Si", 1.0, 0.5, 0.2264], ["Si", 0.1667, 0.8333, 0.2264], ["Si", 0.0, 0.0, 0.2264], ["Si", 0.1667, 0.3333, 0.2264], ["Si", 0.3333, 0.6667, 0.2264], ["Si", 0.3333, 0.1667, 0.2264], ["Si", 0.5, 0.5, 0.2264], ["Si", 0.6667, 0.8333, 0.2264], ["Si", 0.5, 1.0, 0.2264], ["Si", 0.6667, 0.3333, 0.2264], ["Si", 0.8333, 0.6667, 0.2264], ["Si", 0.8333, 0.1667, 0.2264], ["C", 0.1667, 0.6667, 0.2406], ["C", 0.3333, 0.0, 0.2406], ["C", 0.1667, 0.1667, 0.2406], ["C", 0.3333, 0.5, 0.2406], ["C", 0.5, 0.8333, 0.2406], ["C", 0.5, 0.3333, 0.2406], ["C", 0.6667, 0.6667, 0.2406], ["C", 0.8333, 0.0, 0.2406], ["C", 0.6667, 0.1667, 0.2406], ["C", 0.8333, 0.5, 0.2406], ["C", 0.0, 0.8333, 0.2406], ["C", 0.0, 0.3333, 0.2406], ["H", 0.1667, 0.6667, 0.2646], ["H", 0.3333, 0.0, 0.2646], ["H", 0.1667, 0.1667, 0.2646], ["H", 0.3333, 0.5, 0.2646], ["H", 0.5, 0.8333, 0.2646], ["H", 0.5, 0.3333, 0.2646], ["H", 0.6667, 0.6667, 0.2646], ["H", 0.8333, 0.0, 0.2646], ["H", 0.6667, 0.1667, 0.2646], ["H", 0.8333, 0.5, 0.2646], ["H", 0.0, 0.8333, 0.2646], ["H", 0.0, 0.3333, 0.2646], ["O", 0.1701, 0.8311, 0.9647], ["N", 0.6547, 0.9787, 0.9027], ["N", 0.4871, 0.1326, 0.908], ["Ca", 0.6508, 0.7867, 0.8034], ["Hf", 0.639, 0.7782, 0.6913], ["Hf", 0.04, 0.4775, 0.7276], ["O", 0.4658, 0.5937, 0.7139], ["N", 0.2252, 0.6242, 0.7048], ["Hf", 0.3116, 0.9737, 0.9356], ["Hf", 0.871, 0.5344, 0.8059], ["Hf", 0.3789, 0.2038, 0.6988], ["O", 0.0707, 0.0233, 0.7638], ["N", 0.993, 0.5017, 0.959], ["O", 0.7607, 0.789, 0.8966], ["O", 0.8388, 0.4708, 0.7062], ["N", 0.2935, 0.298, 0.9082], ["O", 0.9597, 0.0473, 0.9119], ["O", 0.0429, 0.8431, 0.7221], ["O", 0.4024, 0.6197, 0.9009], ["Hf", 0.3055, 0.7999, 0.8033], ["Hf", 0.8863, 0.3446, 0.8643], ["O", 0.6588, 0.4215, 0.7833], ["N", 0.6579, 0.345, 0.655], ["Ca", 0.1232, 0.7418, 0.8762], ["Hf", 0.4957, 0.9668, 0.8777], ["Hf", 0.8033, 0.3057, 0.6763], ["O", 0.3391, 0.1674, 0.746], ["O", 0.68, 0.8397, 0.9633], ["O", 0.3542, 0.3685, 0.7871], ["O", 0.8206, 0.1592, 0.9635], ["N", 0.2228, 0.9355, 0.7995], ["Hf", 0.1443, 0.1657, 0.9371], ["Hf", 0.8295, 0.9956, 0.8753], ["Hf", 0.6745, 0.1337, 0.9333], ["Hf", 0.7026, 0.351, 0.7442], ["O", 0.1561, 0.3324, 0.6524], ["N", 0.7729, 0.9657, 0.7654], ["O", 0.7617, 0.7049, 0.7116], ["Hf", 0.3132, 0.4925, 0.6814], ["O", 0.1514, 0.3246, 0.963], ["Ca", 0.1825, 0.2181, 0.8617], ["O", 0.6403, 0.1571, 0.8554], ["O", 0.7486, 0.9892, 0.831], ["O", 0.1648, 0.8264, 0.6543], ["O", 0.0409, 0.2203, 0.7907], ["O", 0.1336, 0.9557, 0.9147], ["N", 0.3968, 0.8011, 0.8448], ["Hf", 0.6774, 0.5117, 0.6812], ["O", 0.6469, 0.1877, 0.7104], ["N", 0.2188, 0.2675, 0.7063], ["O", 0.4103, 0.2605, 0.844], ["Hf", 0.1273, 0.437, 0.8026], ["N", 0.8562, 0.7404, 0.7853], ["N", 0.6342, 0.462, 0.9016], ["N", 0.8404, 0.6744, 0.6547], ["O", 0.3193, 0.8399, 0.9048], ["Hf", 0.8262, 0.1382, 0.7985], ["Hf", 0.2036, 0.2567, 0.7573], ["O", 0.3059, 0.8196, 0.7554], ["Hf", 0.4693, 0.3428, 0.9331], ["N", 0.9349, 0.2668, 0.711], ["O", 0.9546, 0.7075, 0.8394], ["N", 0.1844, 0.4605, 0.7561], ["Hf", 0.8387, 0.499, 0.9349], ["Hf", 0.0218, 0.8873, 0.8132], ["Hf", 0.5228, 0.6906, 0.9383], ["O", 0.6698, 0.846, 0.6506], ["N", 0.5772, 0.6067, 0.841], ["O", 0.1162, 0.6239, 0.806], ["Hf", 0.5654, 0.2823, 0.8726], ["Hf", 0.9255, 0.8449, 0.9286], ["O", 0.4219, 0.6976, 0.787], ["O", 0.3307, 0.1682, 0.6546], ["O", 0.6623, 0.3338, 0.961], ["O", 0.2409, 0.4421, 0.8389], ["Hf", 0.7232, 0.0591, 0.7295], ["N", 0.5042, 0.5163, 0.9597], ["N", 0.3203, 0.1606, 0.9602], ["O", 0.345, 0.671, 0.6531], ["O", 0.7916, 0.318, 0.9075], ["O", 0.009, 0.9985, 0.6542], ["O", 0.3549, 0.6727, 0.962], ["O", 0.9219, 0.6714, 0.9047], ["O", 0.4992, 0.0082, 0.963], ["Hf", 0.7493, 0.6158, 0.8707], ["O", 0.8409, 0.9768, 0.704], ["O", 0.9743, 0.4673, 0.6528], ["N", 0.9122, 0.3556, 0.8166], ["O", 0.5577, 0.378, 0.7163], ["Hf", 0.8764, 0.8551, 0.7481], ["O", 0.3146, 0.9882, 0.7049], ["Hf", 0.2219, 0.9544, 0.7511], ["Hf", 0.5198, 0.4191, 0.8152], ["Hf", 0.4009, 0.6177, 0.8573], ["O", 0.9106, 0.4859, 0.7607], ["O", 0.8379, 0.6714, 0.9616], ["Hf", 0.0154, 0.1698, 0.6839], ["O", 0.8511, 0.1656, 0.6525], ["O", 0.9968, 0.9834, 0.9654], ["O", 0.9974, 0.9865, 0.8483], ["O", 0.0567, 0.5117, 0.8814], ["O", 0.9563, 0.2099, 0.8686], ["O", 0.7111, 0.1815, 0.766], ["N", 0.5331, 0.8713, 0.7123], ["Ca", 0.1702, 0.5037, 0.9277], ["Hf", 0.3698, 0.6713, 0.7429], ["N", 0.5032, 0.5182, 0.6587], ["Hf", 0.0028, 0.8282, 0.6773], ["Hf", 0.3582, 0.8446, 0.6843], ["N", 0.7242, 0.4435, 0.8428], ["O", 0.4842, 0.9802, 0.6527]]}, "definitions": "The barrier for holes is the channel's valence edge less the insulator's, and that for electrons is the insulator's conduction edge less the channel's. By our own rule, the glass's valence edge passes over one filled level for every 20 anions, which in oxides usually puts it 0.2 to 0.7 eV under the highest, and with nitrogen can put it further. Its conduction edge passes over up to as many empty levels that are spread over fewer than ten atoms.", "run_times": ["r²SCAN and HSE06 on the channel's crystal (8 atoms): 8 s on 16 vCPUs (Intel Xeon).", "melt, quench and vibrations of the glass with PET-MAD, 6 runs (106 atoms): 1,620 to 2,416 s each on 4 vCPUs (AMD EPYC).", "r²SCAN relaxation of the glass in the DFT code, 6 runs (106 atoms): 438 to 1,194 s each on 16 vCPUs (Intel Xeon).", "levels of the glass in the DFT code, once with HSE06 and twice with dielectric-dependent PBE0, 6 runs (106 atoms): 785 to 1,498 s each on 16 vCPUs (Intel Xeon).", "melt and quench of the insulator on the channel with PET-MAD, 10 runs (279 atoms): 1,269 to 1,679 s each on 16 vCPUs (AMD EPYC, Intel Xeon).", "r²SCAN relaxation of the stack in the DFT code, 10 runs (375 atoms): 412 to 892 s each on 16 vCPUs (Intel Xeon)."]}